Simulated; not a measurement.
{"material": "amorphous Co₈₀Ta₂₀", "nominal_atomic_percent": {"Co": 80.0, "Ta": 20.0}, "how_its_cells_were_made": "The learned potential PET-OMat-S 1.0 cooled 4 melts of about 100 atoms (starting temperature 2000 to 2100 K) at 16 to 48 K/ps, with its pressure corrected to DFT's, to 45% of their starting temperature, and then to 300 K in a few ps. VASP, in r²SCAN at one k-point, with collinear spin from a ferromagnetic start, then relaxed each glass's atoms and volume at 0 K. So fast a quench leaves more disorder than a real glass has, and the composition may really crystallise or unmix.", "cell": "Number 4 of 4. One cell's values scatter about the glass's.", "atoms_in_the_cell": {"Co": 80, "Ta": 20}, "structure": {"method": "A learned potential's quench, relaxed in r²SCAN by VASP.", "cubic_cell_side_angstrom": 10.695, "positions_angstrom": {"Co": [[1.62, 6.19, 8.51], [5.22, 9.68, 9.1], [8.35, 8.43, 6.0], [2.31, 7.5, 6.2], [0.16, 10.62, 3.95], [2.89, 6.07, 4.31], [0.01, 4.32, 6.2], [7.47, 0.05, 1.72], [6.26, 7.43, 9.42], [2.78, 6.1, 0.09], [4.47, 2.57, 1.42], [9.58, 5.97, 0.42], [8.1, 10.05, 3.8], [0.4, 9.08, 5.89], [1.92, 3.57, 1.55], [3.23, 0.31, 7.69], [5.8, 4.59, 2.15], [6.85, 9.16, 0.12], [10.55, 7.94, 1.58], [5.73, 9.02, 2.49], [10.26, 2.47, 7.5], [8.7, 7.72, 9.94], [8.06, 7.04, 7.84], [5.2, 0.2, 0.79], [3.94, 9.94, 4.23], [4.25, 6.2, 6.44], [2.92, 3.45, 10.17], [5.83, 5.57, 8.09], [9.43, 0.8, 8.87], [4.59, 7.74, 4.64], [3.73, 3.77, 5.47], [8.77, 2.84, 5.55], [1.7, 8.97, 7.94], [2.54, 1.31, 0.82], [8.9, 5.96, 5.24], [6.98, 2.25, 2.42], [4.31, 6.76, 2.34], [7.55, 9.52, 8.22], [4.31, 1.3, 5.52], [10.26, 3.91, 1.31], [9.25, 9.86, 10.64], [1.73, 3.86, 4.25], [7.85, 2.0, 7.54], [1.21, 3.83, 8.37], [5.15, 5.35, 4.36], [3.98, 2.73, 7.73], [3.42, 10.05, 2.02], [5.38, 0.69, 3.15], [2.36, 8.11, 1.23], [2.09, 5.13, 6.43], [3.92, 9.19, 6.57], [8.96, 1.56, 3.46], [3.56, 4.43, 2.78], [6.15, 3.28, 8.73], [0.89, 4.86, 10.39], [4.53, 1.57, 9.72], [2.04, 2.38, 6.44], [0.52, 2.19, 10.63], [2.0, 1.7, 8.93], [7.56, 5.34, 9.76], [2.14, 0.01, 5.51], [0.66, 10.56, 9.67], [4.66, 8.12, 0.44], [6.89, 1.56, 4.95], [9.87, 9.23, 8.07], [0.42, 1.97, 2.46], [6.53, 3.02, 0.28], [9.06, 1.58, 0.94], [0.61, 6.26, 4.66], [3.59, 4.89, 8.35], [9.18, 6.12, 2.7], [5.95, 3.53, 6.29], [5.1, 2.9, 3.83], [8.36, 8.55, 1.87], [5.9, 8.05, 7.12], [6.64, 6.16, 5.97], [0.69, 0.42, 7.29], [0.3, 1.93, 5.06], [8.05, 4.26, 1.49], [9.9, 5.5, 8.83]], "Ta": [[10.09, 4.05, 3.74], [9.05, 0.21, 6.05], [6.95, 6.67, 1.18], [5.77, 0.8, 7.43], [9.82, 8.24, 3.97], [7.16, 0.84, 9.89], [0.63, 10.28, 1.52], [9.04, 3.3, 9.77], [4.97, 5.08, 10.56], [7.03, 7.35, 3.89], [7.34, 4.23, 4.09], [1.97, 8.56, 3.73], [3.73, 7.53, 8.71], [0.7, 7.93, 10.01], [1.25, 6.01, 2.18], [8.17, 4.53, 7.28], [2.99, 9.95, 10.15], [6.22, 9.75, 5.28], [10.5, 6.96, 7.0], [2.69, 1.57, 3.49]]}}, "density": {"method": "The volume that VASP's r²SCAN gave after the learned potential's quench.", "known_error": "Against 31 measured amorphous metals it was 3% high on average, and its root-mean-square error in a change was 9%.", "g_per_cm3": 11.3}}